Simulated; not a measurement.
{"formula": "MnSe2O5", "space_group": "C2/c", "property": "Raman spectrum", "method": {"name": "harmonic modes at Γ, from force constants by displacements in r²SCAN+U, and Raman tensors by perturbation theory in PBEsol, with Placzek's formula for a powder's areas at 532 nm and 300 K, off resonance", "program": "The DFT code, with our own scripts for the modes, their symmetries and their areas", "known_error": "In our tests on 11 magnets with a gap, ten of them with a U, half of 62 measured Raman lines were met within 1.2%, and nine in ten within 3.8%."}, "notes": ["Strongest means of largest area. Widths aren't calculated, and a narrow line may stand taller.", "At third order the DFT code takes a magnet only in a GGA without a U, whose gap is usually far too narrow, and the response may then be several times too large. So the lines' areas, the permittivity and any longitudinal frequency are unsettled, and nothing that rests on them counts as a value.", "Only a few kinds of bond are examined in naming a mode's motion, so it may also stretch others.", "Scattering by magnons is left out.", "The remaining notes are on the crystal's structure and ground state.", "In our tests on oxides of divalent Mn or Ni, the gap in r²SCAN with a U was mostly too narrow, by up to 1.8 eV.", "r²SCAN+U can choose the wrong magnetic order, or give one to a crystal that really has none."], "caution": "Some of these results are doubtful; see the notes after them.", "values": {"lines_allowed_by_symmetry": 24, "strongest_line_cm-1": null, "strongest_line_percent_of_area": null, "strongest_line_efficiency_1e-9_per_cm_per_sr": null, "total_efficiency_1e-9_per_cm_per_sr": null, "lines": [{"frequency_cm-1": 63, "symmetry": "Bg", "area_percent_of_strongest": null, "kinetic_energy_and_motion": "O 63%, Se 36%; bends Se₂O₅ groups"}, {"frequency_cm-1": 79, "symmetry": "Bg", "area_percent_of_strongest": null, "kinetic_energy_and_motion": "Se 44%, O 35%, Mn 21%; shifts Se₂O₅ groups"}, {"frequency_cm-1": 99, "symmetry": "Ag", "area_percent_of_strongest": null, "kinetic_energy_and_motion": "Se 52%, Mn 29%, O 19%; shifts Se₂O₅ groups"}, {"frequency_cm-1": 107, "symmetry": "Bg", "area_percent_of_strongest": null, "kinetic_energy_and_motion": "O 38%, Se 32%, Mn 30%"}, {"frequency_cm-1": 128, "symmetry": "Bg", "area_percent_of_strongest": null, "kinetic_energy_and_motion": "Se 49%, O 37%; shifts Se₂O₅ groups"}, {"frequency_cm-1": 137, "symmetry": "Ag", "area_percent_of_strongest": null, "kinetic_energy_and_motion": "Se 65%, O 31%; turns Se₂O₅ groups"}, {"frequency_cm-1": 143, "symmetry": "Bg", "area_percent_of_strongest": null, "kinetic_energy_and_motion": "Se 41%, O 30%, Mn 29%; turns Se₂O₅ groups"}, {"frequency_cm-1": 159, "symmetry": "Ag", "area_percent_of_strongest": null, "kinetic_energy_and_motion": "O 53%, Se 33%; bends Se₂O₅ groups"}, {"frequency_cm-1": 199, "symmetry": "Ag", "area_percent_of_strongest": null, "kinetic_energy_and_motion": "O 45%, Mn 34%, Se 21%"}, {"frequency_cm-1": 226, "symmetry": "Bg", "area_percent_of_strongest": null, "kinetic_energy_and_motion": "O 67%, Mn 22%"}, {"frequency_cm-1": 229, "symmetry": "Bg", "area_percent_of_strongest": null, "kinetic_energy_and_motion": "Mn 66%, Se 19%, O 16%; stretches Mn–O"}, {"frequency_cm-1": 242, "symmetry": "Ag", "area_percent_of_strongest": null, "kinetic_energy_and_motion": "O 94%; bends Se₂O₅ groups"}, {"frequency_cm-1": 266, "symmetry": "Bg", "area_percent_of_strongest": null, "kinetic_energy_and_motion": "O 81%; bends Se₂O₅ groups"}, {"frequency_cm-1": 276, "symmetry": "Ag", "area_percent_of_strongest": null, "kinetic_energy_and_motion": "O 54%, Se 30%, Mn 17%; bends Se₂O₅ groups"}, {"frequency_cm-1": 341, "symmetry": "Bg", "area_percent_of_strongest": null, "kinetic_energy_and_motion": "O 84%; bends Se₂O₅ groups"}, {"frequency_cm-1": 371, "symmetry": "Ag", "area_percent_of_strongest": null, "kinetic_energy_and_motion": "O 70%, Se 29%; bends Se₂O₅ groups"}, {"frequency_cm-1": 420, "symmetry": "Ag", "area_percent_of_strongest": null, "kinetic_energy_and_motion": "O 77%, Se 23%; bends Se₂O₅ groups"}, {"frequency_cm-1": 436, "symmetry": "Bg", "area_percent_of_strongest": null, "kinetic_energy_and_motion": "O 91%; bends Se₂O₅ groups"}, {"frequency_cm-1": 440, "symmetry": "Ag", "area_percent_of_strongest": null, "kinetic_energy_and_motion": "O 88%; stretches Se–O symmetrically"}, {"frequency_cm-1": 563, "symmetry": "Bg", "area_percent_of_strongest": null, "kinetic_energy_and_motion": "O 88%; stretches Se–O antisymmetrically"}, {"frequency_cm-1": 780, "symmetry": "Ag", "area_percent_of_strongest": null, "kinetic_energy_and_motion": "O 81%, Se 19%; stretches Se–O antisymmetrically"}, {"frequency_cm-1": 786, "symmetry": "Bg", "area_percent_of_strongest": null, "kinetic_energy_and_motion": "O 83%, Se 17%; stretches Se–O antisymmetrically"}, {"frequency_cm-1": 838, "symmetry": "Bg", "area_percent_of_strongest": null, "kinetic_energy_and_motion": "O 88%; stretches Se–O"}, {"frequency_cm-1": 860, "symmetry": "Ag", "area_percent_of_strongest": null, "kinetic_energy_and_motion": "O 88%; stretches Se–O symmetrically"}], "optical_modes_by_where_symmetry_allows_them": {"Raman": "11Ag + 13Bg", "infrared": "10Au + 11Bu"}, "mean_electronic_permittivity_in_PBEsol": null}, "structure": {"cell": {"a": 8.039, "b": 10.951, "c": 5.881, "beta": 118.28}, "sites": [["Mn", "4e", 0, 0.0815, 0.25], ["Se", "8f", 0.1492, 0.3577, 0.1217], ["O", "4e", 0, 0.4203, 0.25], ["O", "8f", 0.154, 0.0663, 0.6712], ["O", "8f", 0.1901, 0.2146, 0.2282]], "relaxed_in": "r²SCAN+U (U = 1.7 eV on Mn)", "starting_structure": "a calculated one from the Materials Project"}, "ground_state": {"method": "r²SCAN+U", "program": "dft", "energy_above_hull_meV_per_atom": 0, "magnetic_order": "antiferromagnetic"}, "notes_on_the_results": {"notes": ["By the unsettled areas, the line of largest area, at 860 cm⁻¹ and of symmetry Ag, has an efficiency of 3697 × 10⁻⁹ per cm and steradian, and 48% of the area of all the lines. Together, they have 7720 × 10⁻⁹ per cm and steradian.", "In the vibration at 860 cm⁻¹, with the largest move of an atom taken as 0.1 Å, the first-order changes of length include −0.01 to +0.12 Å for Se–O (1.66 to 1.83 Å long, and changing most at 1.66) and −0.07 to −0.05 Å for Mn–O (2.16 to 2.22 Å long, and changing most at 2.16).", "For the three strongest lines by the unsettled areas, the sites with at least 15% of the kinetic energy are: O3 (53%) and O2 (34%) in the Ag line at 860 cm⁻¹; O3 (57%) and Se (29%) in the Ag line at 371 cm⁻¹; O3 (33%), Se (33%) and O1 (18%) in the Ag line at 159 cm⁻¹. An element's sites are numbered in the structure's order.", "With a least direct gap of only 1.72 eV in PBEsol, the Raman strengths are rough, and in our test a gap of 1.2 eV gave ZnO the wrong strongest line. They grow fast as a gap narrows, so any error in the gap shows in them, and a laser of 2.33 eV that is near the real gap, or above it, gives other strengths, by resonance.", "A separate calculation of its harmonic spectrum, by frozen waves, found no imaginary mode at its own wavevectors."]}, "run_times": {"this_property": ["r²SCAN+U finite-difference Γ-point phonons with their ground state (32 atoms, 40 k-points, spin-polarised): 38 min on 16 vCPUs (AMD EPYC).", "PBEsol single point (32 atoms, 24 k-points, spin-polarised): 17 s on 4 vCPUs (AMD EPYC).", "PBEsol single point (32 atoms, 90 k-points, spin-polarised): 19 s on 16 vCPUs (AMD EPYC).", "PBEsol DFPT Raman tensors and χ⁽²⁾ with their ground state (32 atoms, 36 k-points, 96-point k-mesh for the field's response in a reduced basis, spin-polarised): 58 min on 32 vCPUs (AMD EPYC).", "PBEsol single point with band energies, 3 runs (32 atoms, 90 k-points, spin-polarised): from 22 s (bands at 17 k-points) to 47 s (bands at 80 k-points) on 16 vCPUs, summing to 99 s.", "Together these used 42 vCPU-hours."]}}